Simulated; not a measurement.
{"formula": "GeS2", "space_group": "I4_1/acd", "property": "point defect", "of": {"defect": "interstitial H"}, "method": {"name": "HSE06 supercell at one k-point, with the atoms held where r²SCAN+rVV10 left them after a search in PBEsol, and corrected for its size", "program": "VASP 6.6.1, with our DFT code for the band gap and the permittivities, and pydefect 0.10.1 for the correction", "known_error": "This sort of defect wasn't checked systematically, but donors' levels deeper than 0.1 eV were 0.3 eV from measured ones on average, and anion vacancies' 0.5 eV."}, "notes": ["Charges from +1 to −1 were calculated, in a supercell of 48 atoms whose images lie 11.0 Å apart. There, at one mean-value k-point, away from Γ, VASP relaxed twelve defect structures with PBEsol, and then, with r²SCAN+rVV10, the best at each charge that the defect held. A relaxation stops, often at its first step in the second functional, once it is predicted to gain under 4 meV more in the first or 8 meV in the second, and that gain is counted. One that runs out of steps may have up to 50 meV left. The size correction (after Kumagai and Oba) uses a static permittivity of 6.4 to 6.8 by axis.", "Only its likeliest places were calculated, so a lower one may have been missed. Only the nearest neighbours are listed, so longer bonds may be left out.", "The remaining notes are on the crystal's structure and ground state.", "The gap in r²SCAN+rVV10 is typically 20 to 30% too narrow, by our tests."], "caution": "Some of these results are doubtful; see the notes after them.", "values": {"host_band_gap_eV": 3.36, "stable_charges": [1, -1], "transition_levels": [{"charges": "+1/-1", "above_valence_band_eV": 2.33, "below_conduction_band_eV": 1.02}]}, "structure": {"origin_choice": 2, "cell": {"a": 11.046, "c": 18.837}, "sites": [["Ge", "32g", 0.0943, 0.1247, 0.3109], ["S", "16d", 0, 0.25, 0.0137], ["S", "16e", 0.2125, 0, 0.25], ["S", "32g", 0.0307, 0.0136, 0.8759]], "relaxed_in": "r²SCAN+rVV10", "starting_structure": "a calculated one from the Materials Project"}, "ground_state": {"method": "r²SCAN+rVV10", "program": "our DFT code", "energy_above_hull_meV_per_atom": 0, "magnetic_order": "none"}, "notes_on_the_results": {"notes": ["VASP then ran HSE06 on three of the defect's structures and on the perfect cell, with the atoms held. Those are the states that were stable in r²SCAN or might become so, and the hybrid hasn't tested any other charge. The valence-band top is the perfect cell's highest level, moved by r²SCAN's step from its k-point to the true top, and the gap of 3.4 eV is HSE06's by our DFT code.", "As the Fermi level rises through the gap, the defect's charge goes from +1 to −1. (+1/−1) lies 2.33 eV above the valence-band top and 1.02 eV below the conduction-band bottom. It takes more than one electron at once (negative U), and there the charge 0 lies 0.17 eV higher.", "Counting from the valence-band top, the study from r²SCAN+rVV10's energies, in the same gap, has (+1/−1) at 2.28 eV.", "At a charge of +1, it has 1 S at 1.39 Å. At a charge of −1, it has 1 S at 1.35 Å, and one S atom has moved 0.7 Å towards it.", "HSE06 often makes so wide a gap too narrow, by a few tenths of an eV or, in the widest, by over 2 eV, so levels may lie further from one edge or both than is given, and one just inside the true gap may be missed.", "Another form of this crystal is 2 meV per atom lower, so this one may be unstable to a distortion that this supercell can't hold."]}, "run_times": {"this_property": ["Our DFT code, r²SCAN single point (48 atoms, 2×2×2 k-mesh): 22 s on 4 vCPUs (AMD EPYC).", "Our DFT code, r²SCAN single point (48 atoms, 32 k-points): 20 s on 16 vCPUs (AMD EPYC).", "Our DFT code, r²SCAN single point with band energies, 4 runs (48 atoms): from 15 s (16 k-points, bands at 4 k-points) to 40 s (2×2×2 k-mesh, bands at 31 k-points) on 16 vCPUs (AMD EPYC), summing to 99 s.", "Our DFT code, HSE06 single point with band energies (48 atoms, 9 k-points, bands at 2 k-points): 3.8 min on 32 vCPUs (AMD EPYC).", "Our DFT code, r²SCAN DFPT Γ-point phonons, permittivity and Born charges with their ground state (48 atoms, 16 k-points, further k-points of its own for the field's response): 4.5 min on 16 vCPUs (AMD EPYC).", "pydefect, finite-size charge corrections, 14 runs: 2 to 3 s each on 4 vCPUs, summing to 31 s.", "Its runs, timed or not, include those on the perfect crystal, and the semilocal search for the defect's structures."]}}